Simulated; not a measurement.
{"formula": "NiMnO(BO3)", "space_group": "Pc", "property": "altermagnetism and spin splitting", "method": {"name": "r²SCAN+U (U = 2.4 eV on Ni and 1.7 eV on Mn)", "program": "dft", "known_error": "Its classing of a given order agreed with a second analysis for all 137 antiferromagnets in our tests, so it is as sure as the calculated order and structure."}, "notes": ["The remaining notes are on the crystal's structure and ground state.", "In our tests on oxides, the gap in r²SCAN with a U missed measured ones by 0.5 eV on average, and was about as often too wide as too narrow.", "r²SCAN+U can choose the wrong magnetic order, or give one to a crystal that really has none."], "values": {"is_altermagnet": false, "largest_spin_moment_within_a_sphere_μB": 3.34, "best_other_order_less_best_altermagnet_meV_per_magnetic_atom": -0.2}, "structure": {"cell": {"a": 3.145, "b": 9.246, "c": 9.207, "beta": 92.96}, "sites": [["Ni", "2a", 0, 0.0518, 0], ["Ni", "2a", 0.0139, 0.3165, 0.5122], ["Mn", "2a", 0.5036, 0.4465, 0.784], ["Mn", "2a", 0.5066, 0.1802, 0.2734], ["B", "2a", 0.0348, 0.3711, 0.0535], ["B", "2a", 0.5128, 0.1297, 0.7361], ["O", "2a", 0.0646, 0.4981, 0.1332], ["O", "2a", 0.0682, 0.2403, 0.1222], ["O", "2a", 0.4836, 0.1233, 0.8806], ["O", "2a", 0.5033, 0.3702, 0.3727], ["O", "2a", 0.5252, 0.2634, 0.6637], ["O", "2a", 0.5284, 0.0031, 0.6536], ["O", "2a", 0.9716, 0.3806, 0.9065], ["O", "2a", 0.9755, 0.135, 0.3966]], "relaxed_in": "r²SCAN+U (U = 2.4 eV on Ni and 1.7 eV on Mn)", "starting_structure": "a guess, made by putting other elements into another crystal's structure, and relaxing or resizing it with learned potentials"}, "ground_state": {"method": "r²SCAN+U", "program": "dft", "energy_above_hull_meV_per_atom": 8, "magnetic_order": "antiferromagnetic"}, "notes_on_the_results": {"notes": ["In the calculated order, spins are opposed in all of the Mn2–Ni2 pairs at 2.93 Å and in all at 3.03 Å. An element's sites are numbered as they come in the structure. The real crystal's pattern can be another.", "It isn't an altermagnet, since a translation takes one spin's atoms to the other's, which makes the two spins' bands the same at every k-point. Of the orders that were searched, the best altermagnet lies within 1 meV per Ni or Mn atom of it, which is too close to rank. That compares the best order of each sort on the structure and k-points of the search's rougher runs, and so leaves out what each gains by relaxing."]}}